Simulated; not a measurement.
{"formula": "Ti5Nb2Mo2", "space_group": "C2/m", "property": "electric field gradients and quadrupole couplings", "method": {"name": "r²SCAN", "program": "dft", "known_error": "In our tests on 74 crystals, 83 quadrupole couplings of various elements lay typically 10% from the measured ones, and within 25% four times in five, though small ones can be far off."}, "notes": ["The gradients are for atoms at rest. Vzz is the tensor's principal value of largest size. A coupling is the size of eQVzz/h, for the isotope's tabulated quadrupole moment Q (Stone, IAEA, INDC(NDS)-0833, 2021). A site's number counts its element's sites in the structure's order."], "caution": "Some of these results are doubtful; see the notes after them.", "values": {"sites": {"Ti1": {"Vzz_1e21_V_per_m2": -1.56, "asymmetry": 0.67, "isotope": "49Ti", "quadrupole_coupling_size_MHz": 9.33, "highest_NQR_line_MHz": 1.9}, "Ti2": {"Vzz_1e21_V_per_m2": 0.27, "asymmetry": 0.06, "isotope": "49Ti", "quadrupole_coupling_size_MHz": 1.62, "highest_NQR_line_MHz": 0.347}, "Ti3": {"Vzz_1e21_V_per_m2": 0.92, "asymmetry": 0.11, "isotope": "49Ti", "quadrupole_coupling_size_MHz": 5.5, "highest_NQR_line_MHz": 1.18}, "Nb": {"Vzz_1e21_V_per_m2": -2.82, "asymmetry": 0.08, "Vzz_axis": "towards a neighbouring Ti", "isotope": "93Nb", "quadrupole_coupling_size_MHz": 21.8, "highest_NQR_line_MHz": 3.63}, "Mo": {"Vzz_1e21_V_per_m2": 2.79, "asymmetry": 0.4, "isotope": "95Mo", "quadrupole_coupling_size_MHz": 1.49, "highest_NQR_line_MHz": 0.433}}}, "structure": {"cell": {"a": 9.714, "b": 4.535, "c": 7.032, "beta": 102.16}, "sites": [["Ti", "2a", 0, 0, 0], ["Ti", "4i", 0.1221, 0, 0.655], ["Ti", "4i", 0.4288, 0, 0.6616], ["Nb", "4i", 0.3286, 0, 0.0199], ["Mo", "4i", 0.2211, 0, 0.3288]], "relaxed_in": "r²SCAN", "starting_structure": "a calculated one from the Alexandria database"}, "ground_state": {"method": "r²SCAN", "program": "dft", "energy_above_hull_meV_per_atom": 25, "magnetic_order": "none"}, "notes_on_the_results": {"notes": ["By Löwdin's projections, Nb's d orbitals hold 4.56 electrons, and dxy + dx²−y² − (dxz + dyz)/2 − dz² is +0.04, with z along the axis of Vzz. These counts move charge from anions to cations, so they compare only between sites with like neighbours, and to about 0.03 electron. A positive imbalance makes Vzz more positive, but uneven p orbitals, which aren't counted, often outweigh it.", "At Ti1, Ti2, Ti3 and Mo, a coarser mesh of k-points may change the gradient by up to a quarter, or by 0.04 × 10²¹ V/m² where it is small."]}, "run_times": {"this_property": ["r²SCAN single point with electric field gradients, 2 runs (9 atoms): 20 s (1,470 k-points) and 39 s (2,916 k-points) on 16 vCPUs (AMD EPYC).", "r²SCAN single point (9 atoms, 648 k-points): 17 s on 16 vCPUs (AMD EPYC).", "Together these used 20 vCPU-minutes."]}}